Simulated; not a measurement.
{"film": "amorphous In–Zn oxide (In:Zn = 1:1)", "defect": "one added H", "method": "Plane-wave PAW DFT in VASP 6.6.1, with the potentials In_d, Ga_d_GW, Zn, O and H, at 450 eV, in a periodic amorphous cell of about 72 metal atoms, made self-consistent at the one k-point (¼, ¼, ¼). Each run begins with a rough one in PBEsol, which in a charged cell gives a BRMIX warning, as it starts from neutral atoms. Every run is a single point at a structure that r²SCAN relaxed in our DFT code, in a cell that a learned potential had quenched. A defect's structure is a minimum from a search about one site. It needn't be the lowest there, nor its charge the stable one. The cell has one defect for about 100 O, and a uniform background cancels any charge. Its O are matched to the perfect film's by the least movement, which also names any vacant site, and a distance from the defect is from the nearest of that site and its H. r²SCAN and LAK are meta-GGAs, and HSE06 is a screened hybrid. A quadrupole coupling, as NMR sees it, is C_Q = eQV_zz/h, where V_zz is the largest principal value in size of the electric field gradient at the nucleus, with the atoms at rest and no spin. η is that tensor's asymmetry, from 0 to 1, and near 1 the sign of C_Q means little. Q is 2.85783 for ²H, −25.58 for ¹⁷O, 772 for ¹¹⁵In, 107 for ⁷¹Ga and 122 for ⁶⁷Zn, in mb (Pyykkö, Mol. Phys. 116, 1328, 2018), the last good to 8%. The cores are frozen, so their polarisation is left out. The atoms described are any H, any hydroxyl's O, the nearest metal to any H on metal and, where electrons are trapped, the nearby metal or pair of metals whose spheres gain most s electrons in r²SCAN. Beside an H, those must also match the metals that hold the electrons in our DFT code. If that leaves no O or no metal, the most changed one is added, which is that within 4 Å whose 1s level the defect moves most, up or down. In, Ga and Zn count as bonded to O within 2.65, 2.35 and 2.5 Å, and to H within 2.45, 2.2 and 2.25, and H to O within 1.3.", "film's_making": "The film is modelled by 7 cubic, periodic and stoichiometric cells of 162 atoms, with no surface and no hydrogen of their own. A learned potential cooled each from a melt, at 10 K/ps from 1,900 to 700 K, at no pressure. 5 more of this film's cells were dropped for beginning to crystallise. r²SCAN relaxed the cells to zero pressure, though a cube keeps a shear stress of about 1 GPa, and aged them: it put a vacancy (neutral, and +2) or a proton at each O, or a hydride beside each metal atom, relaxed, undid that and relaxed again, and kept any form that was over 0.04 eV lower with no O–O or metal–metal bond. A wider search can still find lower ones. A sputtered or ALD film isn't made so, and its structure may differ.", "known_errors": "Against PySCF's r²SCAN with all electrons in 11 small molecules, the gradients at In, Ga and Zn were on average 10 to 12% too small with the usual potentials, and 2 to 4% with semicore ones, which free the next s and p shells. With either they were about 4% too small at O, and 3% too large at H. In four cells of amorphous InGaZnO₄, semicore potentials raised In's by 10%, Ga's by 9% and Zn's by 4%. No value here is corrected for that. In five defects' cells with the usual potentials, a cutoff of 600 eV or four k-points moved an element's in r²SCAN by under 1% on average. No larger cell was tried, and no second code has repeated a film.", "lab_check": "Against seven measured couplings of Zn, Ga and O in crystalline oxides and hydroxides, r²SCAN's median miss was 20%, which misses our bar of 15%, LAK's 20% and HSE06's 18%. r²SCAN's were 20 to 26% too small at three Ga, 43% at the one Zn, and up to 17% too large at three O. With semicore potentials, which we tried afterwards, its median miss was 18%. We found none at In or H, or in a film.", "series": "Quadrupole couplings: added H atoms in amorphous In–Zn oxide (In:Zn = 1:1)", "cell": {"name": "cell 7, site 131", "atoms_with_no_defect": "In36 Zn36 O90", "side_Å": 12.81, "film's_density_g/cm³": 6.32}, "charge": "−1", "hydrogen_is": "a hydroxyl", "atoms_within_4_Å_of_the_defect_or_described_below,_by_their_numbers_in_this_cell,_xyz_in_Å": "H 162: 0.00 0.00 0.00; O 158: 0.50 0.84 0.24; O 117: -0.69 -1.33 -0.63; O 139: -0.90 -0.62 2.23; In 5: 2.06 0.74 -1.19; In 4: 0.43 1.02 2.41; In 18: -0.69 -2.48 1.17; In 10: -2.38 -0.31 -1.51; O 121: -1.66 1.72 -1.55; In 6: -1.90 2.43 0.44; O 126: 2.27 -1.42 -1.62; In 25: 0.43 -2.07 -2.38; O 131: 1.03 0.89 -3.04; O 90: -3.30 0.67 0.40; Zn 41: -2.89 -0.24 2.06; Zn 40: -0.26 2.33 -2.76; O 89: -1.27 2.37 2.47; O 149: 2.15 -0.50 2.96; O 82: 1.25 -3.37 1.01; O 78: 3.68 0.66 0.10; O 103: -0.23 3.76 0.36; O 113: -1.45 -1.33 -3.23; Zn 44: 3.22 0.85 1.97; O 133: 2.09 2.41 2.22; Zn 53: 2.64 -2.88 -0.33; Zn 37: -3.38 4.48 -0.38", "about_this_form": ["A wider search in r²SCAN has since found a lower form at this site and charge.", "In r²SCAN this form's highest filled level lies over the conduction edge or within 0.3 eV of it, so in a larger cell the band may take its electrons.", "Its H is bonded as at charge +1, and metals nearby trap the two further electrons. Except in Ga-rich films with no In, such forms nearly always lie over their site's form at +1 in HSE06, even with the Fermi level at the conduction edge."], "nuclei": [{"nucleus": "²H of atom 162", "is": "a hydroxyl's H", "neighbours_(and_how_many_O_each_metal_has)": "nearest O at 1.007 and 1.62 Å; its O has In at 2.12 Å (6 O), In at 2.18 Å (6 O)", "C_Q_MHz": {"r²SCAN": 0.177, "LAK": 0.174, "HSE06": 0.178}, "η": {"r²SCAN": 0.09, "LAK": 0.09, "HSE06": 0.09}}, {"nucleus": "¹⁷O of atom 158", "is": "a hydroxyl's O", "neighbours_(and_how_many_O_each_metal_has)": "In at 2.12 Å (6 O), In at 2.18 Å (6 O); H at 1.007 Å", "from_the_defect_Å": 1.01, "in_the_perfect_film": "Zn at 2.09 Å (4 O), In at 2.15 Å (6 O), In at 2.17 Å (5 O), In at 2.21 Å (6 O)", "moved_from_there_Å": 0.76, "in_the_perfect_film_in_r²SCAN": {"C_Q_MHz": -2.83, "η": 0.26}, "C_Q_MHz": {"r²SCAN": 5.18, "LAK": 5.05, "HSE06": 5.39}, "η": {"r²SCAN": 0.44, "LAK": 0.6, "HSE06": 0.39}}, {"nucleus": "¹¹⁵In of atom 6", "is": "a metal with a share of the trapped electrons", "neighbours": "O at 2.12, 2.13, 2.14 and 2.24 Å; nearest metal Zn at 2.66 Å", "from_the_defect_Å": 3.12, "in_the_perfect_film": "O at 2.06, 2.10, 2.10, 2.15 and 2.17 Å; nearest metal In at 3.06 Å", "moved_from_there_Å": 0.58, "s_electrons_gained_in_r²SCAN": 0.09, "in_the_perfect_film_in_r²SCAN": {"C_Q_MHz": -230, "η": 0.71}, "C_Q_MHz": {"r²SCAN": -148, "LAK": -134, "HSE06": -142}, "η": {"r²SCAN": 0.89, "LAK": 0.67, "HSE06": 0.7}}, {"nucleus": "⁶⁷Zn of atom 37", "is": "a metal with a share of the trapped electrons", "neighbours": "O at 1.86, 1.99 and 2.01 Å; nearest metal In at 2.66 Å", "from_the_defect_Å": 5.62, "in_the_perfect_film": "O at 1.86, 1.93, 2.00 and 2.02 Å; nearest metal Zn at 2.75 Å", "moved_from_there_Å": 0.17, "s_electrons_gained_in_r²SCAN": 0.06, "in_the_perfect_film_in_r²SCAN": {"C_Q_MHz": 25.6, "η": 0.77}, "C_Q_MHz": {"r²SCAN": -23.8, "LAK": -23.4, "HSE06": -23.9}, "η": {"r²SCAN": 0.22, "LAK": 0.21, "HSE06": 0.2}}], "other_atoms_within_4_Å": {"columns": "the atom (and its neighbours), its distance from the defect in Å, C_Q in MHz in the perfect film in r²SCAN, the same here in r²SCAN, LAK and HSE06, and η here in r²SCAN", "rows": ["O 117 (In3) 1.62 4.61 3.55 3.29 3.76 0.21", "O 139 (In3Zn) 2.49 -1.95 -1.80 -1.66 -1.96 0.55", "In 5 (6 O) 2.49 253 189 187 199 0.67", "In 4 (6 O) 2.65 163 143 141 146 0.16", "In 18 (5 O) 2.83 177 144 143 151 0.65", "In 10 (6 O) 2.84 228 183 180 191 0.26", "O 121 (In3Zn) 2.84 -1.61 1.21 -1.17 -1.32 0.97", "O 126 (In2Zn2) 3.13 1.70 2.10 1.89 2.25 0.35", "In 25 (5 O) 3.18 -77 -77 -75 -81 0.31", "O 131 (In3Zn) 3.33 -3.17 -2.74 -2.54 -2.98 0.62", "O 90 (In3Zn) 3.39 -2.19 -1.76 -1.64 -1.86 0.87", "Zn 41 (4 O) 3.55 16.7 -15.9 -16.3 -16.9 0.72", "Zn 40 (4 O) 3.62 16.9 22.0 22.5 22.5 0.53", "O 89 (In3Zn) 3.65 -2.53 -1.78 -1.76 -1.85 0.94", "O 149 (In3Zn) 3.70 -2.52 2.86 2.76 2.98 0.84", "O 82 (In3Zn) 3.73 2.04 2.45 2.37 2.54 0.50", "O 78 (In2Zn2) 3.74 2.60 2.59 2.42 2.74 0.47", "O 103 (In2Zn2) 3.78 -1.03 2.04 1.87 2.01 0.53", "O 113 (In4) 3.78 -3.13 -3.10 -2.97 -3.23 0.81", "Zn 44 (4 O) 3.87 -13.1 -14.6 -14.8 -15.2 0.81", "O 133 (In2Zn2) 3.89 -2.42 -1.96 -1.83 -2.19 0.57", "Zn 53 (4 O) 3.92 10.3 11.6 12.0 11.9 0.12"]}, "run_times": ["r²SCAN ground state, with core levels and field gradients, in VASP, 2 runs (162 to 163 atoms): 517 to 746 s each on 16 vCPUs (AMD EPYC).", "LAK ground state, with core levels and field gradients, in VASP (163 atoms): 809 s on 16 vCPUs (AMD EPYC).", "HSE06 ground state, with core levels and field gradients, in VASP (163 atoms): 2,719 s on 16 vCPUs (AMD EPYC)."]}